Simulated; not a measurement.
{"material": "6 layers of MoS₂, stacked as AbA BcB AbA BcB AbA BcB", "series": ["6 layers of MoS₂: the stacking changes", "MoS₂ in alternating (ABA) stacking: the number of layers changes"], "method": "Plane-wave PAW DFT in VASP, with static nuclei and a dipole correction, for a free-standing stack. It's relaxed in r²SCAN+rVV10 at 380 eV and 12×12 k-points, and again in each of rev-vdW-DF2, optB86b-vdW and LDA, on that method's own lattice. The lattice is the lone layer's. HSE06-D3(BJ) gives single points on the r²SCAN+rVV10 structures, at 350 eV and 6×6 k-points. Levels are generalised Kohn–Sham ones, on the mesh and the lines of symmetry, or for HSE06 on its mesh and at the main method's edges and valleys. Spin–orbit coupling is left out unless it's named, and starts with spin were tried in r²SCAN+rVV10. Each layer's type of structure is assumed, and it may never have been made in that form. The stacking is chosen, and keeps its threefold symmetry. It needn't be the lowest. The FFT grids are set by hand, so that compared runs share them, and VASP warns wherever one is under its accurate size.", "definitions": "A stacking's letters are its planes' sites from the bottom, with capitals for the anions and a space between layers. Two layers are parallel if the sites run the same way from the first plane of each to its second. The binding energy is against the layers alone on the same lattice, per area of one interface, and a spacing is between the facing planes of atoms. The potential's step is the electrostatic potential in the vacuum above less that below, and so is positive where the dipole points up. An electron's vacuum level is that much higher below than above. The polarisation is the dipole per area, which is ε₀ times the step. The moved electrons are those that cross the middle of a gap as the layers are put together.", "known_errors": ["Against measurements, r²SCAN+rVV10's mean absolute error, as a share of their mean, is 16% for the steps of BN's and four dichalcogenides' parallel stacks of 2 to 6 layers (chiefly Wang et al., arXiv:2108.07659, and Cao et al., arXiv:2407.20303; 14 values, mostly too low; 18% in changes between like cases, with 13 of 16 the right way; mark met); 0.3% for hexagonal layers' lattice constants, against their bulk crystals' (11 values, mostly too high; 2.2% in changes between like cases, with 53 of 53 the right way; mark met); 1.6% for the distances between layers' middles, against their bulk crystals' (13 values, mostly too high; 3.4% in changes between like cases, with 67 of 67 the right way; mark met). The marks are our own, and were set beforehand.", "r²SCAN+rVV10's steps are 10% off measured ones in bilayers and 20% in thicker stacks, for BN and dichalcogenides. It puts MoS₂'s above those of WS₂, MoSe₂ and WSe₂, where the one study of all four puts it lowest.", "The LDA has no long-range dispersion. Its binding energies in an early sample of bilayers differ from r²SCAN+rVV10's by 34% (144 cases, mostly below, and 50% at worst).", "Band edges and gaps weren't checked against measurements. These methods' gaps, HSE06's included, are usually under a free layer's quasiparticle gap."], "layers": [{"layer": "MoS₂", "structure": "trigonal prismatic (H)", "r²SCAN+rVV10": {"own_lattice_constant_A": 3.171, "strain_percent": 0.0, "size_of_its_own_step_V": 0.0}}], "each_layer_against_the_one_below": ["parallel", "parallel", "parallel", "parallel", "parallel"], "lattice_constant_A": {"r²SCAN+rVV10": 3.171, "rev-vdW-DF2": 3.163, "optB86b-vdW": 3.161, "LDA": 3.12}, "binding_energy_meV_per_A2": {"r²SCAN+rVV10": 22.17, "LDA": 12.55}, "spacings_from_the_bottom_A": {"r²SCAN+rVV10": [3.104, 3.094, 3.092, 3.095, 3.106], "rev-vdW-DF2": [3.015, 3.015, 3.015, 3.015, 3.017], "optB86b-vdW": [3.037, 3.036, 3.036, 3.036, 3.039], "LDA": [2.888, 2.899, 2.901, 2.899, 2.89]}, "potential's_step_mV": {"r²SCAN+rVV10": -53.9, "rev-vdW-DF2": -63.3, "optB86b-vdW": -59.1, "LDA": -85.6, "HSE06-D3(BJ)": -49.1}, "methods_agree_on_its_sign": "yes", "polarisation_pC_per_m": {"r²SCAN+rVV10": -0.477, "rev-vdW-DF2": -0.56, "optB86b-vdW": -0.523, "LDA": -0.758, "HSE06-D3(BJ)": -0.435}, "rise_of_the_mean_potential_at_the_atoms_from_each_layer_to_the_next_mV": {"r²SCAN+rVV10": [-45.3, 54.4, -54.3, 53.6, -61.2], "rev-vdW-DF2": [-51.5, 60.7, -60.6, 60.4, -70.5], "rev-vdW-DF2 with spin–orbit coupling": [-51.4, 60.6, -60.6, 60.4, -70.4], "optB86b-vdW": [-48.6, 56.8, -56.7, 56.5, -65.4], "LDA": [-66.6, 78.2, -78.4, 79.0, -95.0], "HSE06": [-42.0, 50.0, -50.0, 49.3, -55.6]}, "electrons_moved_up_across_each_gap_1e12_per_cm2": {"r²SCAN+rVV10": [1.68, -1.8, 1.81, -1.79, 1.79]}, "gap_eV": {"r²SCAN+rVV10": 1.085, "rev-vdW-DF2": 0.922, "rev-vdW-DF2 with spin–orbit coupling": 0.893, "optB86b-vdW": 0.957, "LDA": 0.785, "HSE06": 1.493}, "valence_and_conduction_edges_against_the_vacuum_above_eV": {"r²SCAN+rVV10": [-5.527, -4.443], "rev-vdW-DF2": [-5.54, -4.618], "rev-vdW-DF2 with spin–orbit coupling": [-5.537, -4.644], "optB86b-vdW": [-5.513, -4.556], "LDA": [-5.441, -4.656], "HSE06": [-5.762, -4.269]}, "their_places": {"r²SCAN+rVV10": ["Γ, with 4%, 18%, 29%, 31%, 16% and 3% on the layers from the bottom", "K, with 0%, 0%, 50%, 0%, 50% and 0% on the layers from the bottom"], "rev-vdW-DF2 with spin–orbit coupling": ["Γ, with 4%, 18%, 28%, 31%, 16% and 3% on the layers from the bottom", "0.56 of the way from Γ to K, with 6%, 15%, 30%, 23%, 20% and 6% on the layers from the bottom"], "HSE06": ["Γ, with 3%, 18%, 29%, 31%, 16% and 3% on the layers from the bottom", "K, with 0%, 0%, 50%, 0%, 50% and 0% on the layers from the bottom"]}, "r²SCAN+rVV10_structure": {"cell_A": [[2.7463, -1.5856, 0.0], [2.7463, 1.5856, 0.0], [0.0, 0.0, 49.0]], "fractional_positions": {"S": "0.0000 0.0000 0.1511; 0.0000 0.0000 0.2147; 0.3333 0.3333 0.2781; 0.3333 0.3333 0.3417; 0.0000 0.0000 0.4048; 0.0000 0.0000 0.4684; 0.3333 0.3333 0.5315; 0.3333 0.3333 0.5951; 0.0000 0.0000 0.6583; 0.0000 0.0000 0.7219; 0.3333 0.3333 0.7853; 0.3333 0.3333 0.8489", "Mo": "0.3333 0.3333 0.1829; 0.6667 0.6667 0.3099; 0.3333 0.3333 0.4366; 0.6667 0.6667 0.5633; 0.3333 0.3333 0.6901; 0.6667 0.6667 0.8171"}}, "run_times": ["r²SCAN+rVV10 relaxation in VASP, 3 runs (3 atoms): 91 to 181 s each on 8 vCPUs (AMD EPYC).", "r²SCAN+rVV10 relaxation in VASP (18 atoms): 1,151 s on 16 vCPUs (Intel Xeon).", "r²SCAN+rVV10 single point and bands in VASP (18 atoms): 517 s on 32 vCPUs (AMD EPYC).", "rev-vdW-DF2 relaxation in VASP, 2 runs (3 atoms): 71 to 110 s each on 8 vCPUs (AMD EPYC).", "rev-vdW-DF2 relaxation in VASP (18 atoms): 513 s on 16 vCPUs (AMD EPYC).", "rev-vdW-DF2 single point and bands in VASP (18 atoms): 203 s on 32 vCPUs (AMD EPYC).", "rev-vdW-DF2 single point and bands with spin–orbit coupling in VASP (18 atoms): 1,297 s on 32 vCPUs (AMD EPYC).", "optB86b-vdW relaxation in VASP, 2 runs (3 atoms): 59 to 67 s each on 8 vCPUs (AMD EPYC).", "optB86b-vdW relaxation in VASP (18 atoms): 636 s on 16 vCPUs (AMD EPYC).", "optB86b-vdW single point and bands in VASP (18 atoms): 227 s on 32 vCPUs (Intel Xeon).", "LDA relaxation in VASP, 2 runs (3 atoms): 29 to 36 s each on 8 vCPUs (AMD EPYC, Intel Xeon).", "LDA relaxation in VASP (18 atoms): 647 s on 16 vCPUs (AMD EPYC).", "LDA single point and bands in VASP (18 atoms): 325 s on 32 vCPUs (AMD EPYC).", "r²SCAN+rVV10 single points with spin in VASP (18 atoms): 1,661 s on 16 vCPUs (AMD EPYC).", "r²SCAN+rVV10 single points of the layers, together and alone, in VASP (18 atoms): 805 s on 16 vCPUs (AMD EPYC).", "HSE06-D3(BJ) single point in VASP (18 atoms): 3,904 s on 32 vCPUs (Intel Xeon)."]}